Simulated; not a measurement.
{"formula": "Cs2Fe2P3O8F7", "space_group": "Aea2", "property": "dielectric response", "method": {"name": "r²SCAN+U (U = 2.5 eV on Fe) finite displacements for the vibrations and the Born charges, by forces and Berry phases, and HSE06 perturbation theory for the electronic permittivity, at 0 K, in its magnetic order", "program": "dft", "known_error": "In our tests of this method on magnetic insulators in which HSE06 gave a value, most of them with a U, the electronic permittivity was typically 5% from the measured one (12 crystals, whose mean errors reached 10%), and the static one typically 7% (15, many measured at room temperature, whose mean errors reached 21%)."}, "notes": ["Perturbation theory here doesn't take r²SCAN with spin, so the electronic permittivity is HSE06's, on the same structure.", "The indices and the reflectance, at normal incidence, hold well below the gap and above the vibrations, and the polarisability is by Clausius and Mossotti's relation. A single permittivity is a mean over directions, and the single index and the reflectance follow from the mean electronic permittivity. The principal indices are listed lowest first, and the birefringence is their spread.", "Tensors have x along a and y in the plane of a and b, and a Born tensor is that of the atom at its site's listed position, with a row for each direction of the field. An element's sites are numbered in the structure's order.", "The listed frequencies are harmonic, at Γ and transverse, with each degenerate set given once, and a negative one is imaginary. Stability away from Γ wasn't calculated.", "The remaining notes are on the crystal's structure and ground state.", "In our tests on oxides, the gap in r²SCAN with a U missed measured ones by 0.5 eV on average, and was about as often too wide as too narrow.", "r²SCAN+U can choose the wrong magnetic order, or give one to a crystal that really has none."], "caution": "Some of these results are doubtful; see the notes after them.", "values": {"static_permittivity": null, "electronic_permittivity": 2.39, "ionic_permittivity": null, "refractive_index": 1.55, "principal_refractive_indices": [1.503, 1.566, 1.57], "birefringence": 0.067, "reflectance_below_the_gap": 0.046, "electronic_polarisability_Å3_per_formula_unit": 26.4, "static_permittivity_tensor": null, "electronic_permittivity_tensor": [[2.46, 0, 0], [0, 2.45, 0], [0, 0, 2.26]], "born_charges_e": [{"site": "Cs", "mean": 1.35, "tensor": [[1.32, -0.02, 0.09], [-0.01, 1.22, 0.03], [0.14, 0.02, 1.51]]}, {"site": "Fe", "mean": 3.64, "tensor": [[3.98, 0.25, -0.1], [0.08, 3.95, 0.17], [0.13, 0, 3.0]]}, {"site": "P1", "mean": 3.43, "tensor": [[2.9, -0.55, 0], [-0.22, 3.66, 0], [0, 0, 3.74]]}, {"site": "P2", "mean": 3.78, "tensor": [[4.44, 0.15, -0.08], [-0.34, 4.16, -0.71], [-0.01, 0.04, 2.72]]}, {"site": "O1", "mean": -1.46, "tensor": [[-0.94, 0.32, -0.23], [0.26, -1.71, 0.53], [-0.21, 0.57, -1.72]]}, {"site": "O2", "mean": -1.76, "tensor": [[-2.46, -0.9, 0.34], [-0.79, -1.76, 0.5], [0.18, 0.29, -1.05]]}, {"site": "O3", "mean": -1.8, "tensor": [[-1.43, 0.68, 0.1], [0.78, -3.05, -0.08], [0.09, -0.15, -0.91]]}, {"site": "O4", "mean": -1.8, "tensor": [[-3.11, -0.51, 0.39], [-0.65, -1.36, 0.16], [0.28, 0.01, -0.93]]}, {"site": "F1", "mean": -1.32, "tensor": [[-1.09, 0.53, 0], [0.46, -2.02, 0], [0, 0, -0.86]]}, {"site": "F2", "mean": -1.12, "tensor": [[-0.98, 0.02, -0.07], [0.05, -0.83, 0.05], [-0.14, 0.07, -1.54]]}, {"site": "F3", "mean": -0.91, "tensor": [[-1.02, 0.01, 0.51], [-0.05, -0.63, 0.07], [0.61, 0.08, -1.08]]}, {"site": "F4", "mean": -0.98, "tensor": [[-0.69, 0.03, 0.08], [0.05, -0.81, -0.21], [0.06, -0.28, -1.45]]}], "infrared_active_frequencies_cm-1": [-25, -23, -7, 32, 42, 43, 45, 48, 48, 52, 72, 73, 75, 82, 83, 95, 98, 104, 106, 107, 113, 123, 130, 135, 138, 147, 150, 154, 166, 169, 171, 178, 184, 184, 190, 198, 199, 201, 202, 221, 222, 229, 233, 238, 241, 261, 263, 267, 275, 277, 293, 318, 353, 370, 371, 382, 384, 399, 408, 415, 417, 423, 484, 486, 499, 502, 505, 508, 514, 516, 532, 533, 542, 549, 568, 570, 572, 580, 582, 806, 806, 809, 866, 899, 908, 1056, 1064, 1069, 1112, 1120, 1136, 1137, 1157, 1172, 1175, 1300, 1301], "permittivity_that_each_adds": null, "other_optical_frequencies_cm-1": [24, 36, 50, 57, 69, 89, 99, 119, 143, 152, 193, 199, 221, 238, 270, 296, 319, 363, 380, 384, 425, 500, 513, 527, 544, 581, 808, 866, 1062, 1118, 1149, 1237], "highest_polar_longitudinal_frequency_cm-1": 1314}, "structure": {"cell": {"a": 11.786, "b": 8.37, "c": 14.15}, "sites": [["Cs", "8b", 0.161, 0.1309, 0], ["Fe", "8b", 0.0653, 0.2856, 0.3115], ["P", "4a", 0, 0, 0.626], ["P", "8b", 0.1704, 0.421, 0.7686], ["O", "8b", 0.0191, 0.3468, 0.1755], ["O", "8b", 0.0892, 0.3146, 0.822], ["O", "8b", 0.1316, 0.0918, 0.2559], ["O", "8b", 0.2098, 0.4103, 0.3049], ["F", "4a", 0, 0, 0.8483], ["F", "8b", 0.0907, 0.2601, 0.441], ["F", "8b", 0.0994, 0.0178, 0.5551], ["F", "8b", 0.1758, 0.356, 0.6637]], "relaxed_in": "r²SCAN+U (U = 2.5 eV on Fe)", "starting_structure": "a calculated one from the Materials Project"}, "ground_state": {"method": "r²SCAN+U", "program": "dft", "energy_above_hull_meV_per_atom": 10, "magnetic_order": "antiferromagnetic"}, "notes_on_the_results": {"notes": ["The static permittivity is too unsure to count as a result. A polar vibration, at 25i cm⁻¹, is too near zero to tell whether the crystal would distort, since for such a vibration a real frequency under 28 cm⁻¹ can't be told from an imaginary one. From the electrons and the real vibrations alone, the static permittivity would be 7.99 along a, 7.51 along b and 5.81 along c, with a mean of 7.10.", "The lowest optical vibration's kinetic energy is 64% F and 17% O, and the highest one's 56% O and 44% P.", "By site, the lowest vibration's kinetic energy is 53% F3.", "For comparison, the crystal was relaxed again and calculated wholly in PBEsol, with a U of 3.5 eV on Fe. Its volume there is 3.0% larger. Its gap on the k-mesh is then 2.39 eV. That gives a mean electronic permittivity of 2.64 and no firm static one, with the lowest vibration at 23i cm⁻¹. That relaxation, and any run in PBEsol with phonons or Berry phases, count in this record's times, but not in its values."]}, "run_times": {"this_property": ["r²SCAN+U finite-difference Γ-point phonons with their ground state (44 atoms, 18 k-points, spin-polarised): 56 min on 16 vCPUs (Intel Xeon).", "r²SCAN+U single point with Berry-phase polarisation, 69 runs (44 atoms, 18 k-points, spin-polarised): 23 to 80 s each on 16 vCPUs (Intel Xeon), summing to 51 min.", "HSE06 single point (44 atoms, 4 k-points, spin-polarised): 79 s on 16 vCPUs (Intel Xeon).", "HSE06 DFPT permittivity and Born charges with their ground state (44 atoms, 4 k-points, further k-points of its own for the field's response, spin-polarised): 14 min on 32 vCPUs (Intel Xeon).", "PBEsol+U single point, 2 runs (44 atoms, spin-polarised): 32 s (18 k-points) and 1.7 min (60 k-points) on 16 vCPUs (Intel Xeon).", "PBEsol+U relaxation (44 atoms, 18 k-points, spin-polarised, 9 steps): 81 s on 16 vCPUs (Intel Xeon).", "PBEsol+U single point with band energies, 2 runs (44 atoms, 60 k-points, spin-polarised): 1.7 min (bands at 16 k-points) and 3.4 min (bands at 59 k-points) on 16 vCPUs (Intel Xeon).", "PBEsol+U DFPT Γ-point phonons, permittivity and Born charges with their ground state (44 atoms, 24 k-points, further k-points of its own for the field's response, spin-polarised): 45 min on 16 vCPUs (Intel Xeon).", "Together these used 51 vCPU-hours."]}}